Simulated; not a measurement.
{"formula": "Ti3Ag2In3", "space_group": "Immm", "property": "magnetic ground state among collinear orders", "method": {"name": "r²SCAN", "program": "dft", "known_error": "On metals with no moment on V to Ni or in an f shell in our tests, it told rightly whether a magnet has a net moment or is an antiferromagnet in 4 of 7, gave moments to 7 of 18 that have no magnetic order, and made weak magnets' moments several times too large. Its competing phases and elements may have used any of our builds. Put on one zero, their energies agreed within 0.13 meV per atom in nine of ten, but about one magnetic run in fifty ended in another state."}, "notes": ["The moments are spins alone, and a site's is that within a sphere whose radius is about 0.4 of its atom's shortest bond.", "A label such as Ti2 counts that element's sites, in the structure's order.", "r²SCAN can give a metal moments that are too large, or that the real one lacks, and can choose the wrong order."], "caution": "Some of these results are doubtful; see the notes after them.", "structure": {"cell": {"a": 4.254, "b": 4.354, "c": 16.097}, "sites": [["Ti", "2a", 0, 0, 0], ["Ti", "4j", 0.5, 0, 0.1246], ["Ag", "4i", 0, 0, 0.2481], ["In", "2c", 0.5, 0.5, 0], ["In", "4j", 0.5, 0, 0.3678]], "relaxed_in": "r²SCAN", "starting_structure": "a calculated one from the Alexandria database"}, "values": {"magnetic_order": "antiferromagnetic", "kind_of_order_is_decided_in_this_method": true, "net_moment_μB_per_formula_unit": 0.0, "site_moments_μB": {"Ti2": [0.85, -0.85]}, "list_of_orders": [{"order": "the ground state's order (spins opposed in none of the Ti2–Ti2 pairs at 4.07 Å and all at 4.24 Å)", "energy_meV_per_magnetic_atom": -38}, {"order": "spins opposed in half of the Ti1–Ti2 pairs at 2.94 Å, all of the Ti2–Ti2 pairs at 4.07 Å, all at 4.24 Å, none of the Ti1–Ti1 pairs at 4.32 Å and none of the Ti1–Ti2 pairs at 6.44 Å (0.9 μB on Ti)", "energy_meV_per_magnetic_atom": -25}, {"order": "spins opposed in all of the Ti2–Ti2 pairs at 4.07 Å and none at 4.24 Å (0.6 μB on only 2/3 of the Ti)", "energy_meV_per_magnetic_atom": -17.6}, {"order": "spins opposed in all of the Ti1–Ti2 pairs at 2.94 Å, none of the Ti2–Ti2 pairs at 4.07 Å, none at 4.24 Å, all of the Ti1–Ti1 pairs at 4.32 Å and half of the Ti1–Ti2 pairs at 6.44 Å (0.7 μB on Ti)", "energy_meV_per_magnetic_atom": -15.9}, {"order": "spins opposed in all of the Ti1–Ti2 pairs at 2.94 Å, none of the Ti2–Ti2 pairs at 4.07 Å, none at 4.24 Å, none of the Ti1–Ti1 pairs at 4.32 Å and all of the Ti1–Ti2 pairs at 6.44 Å (0.4 μB on Ti)", "energy_meV_per_magnetic_atom": 0}]}, "ground_state": {"method": "r²SCAN", "program": "dft", "energy_above_hull_meV_per_atom": 46}, "notes_on_the_results": {"notes": ["By their coarse meshes of k-points, the list's energies can be several meV off.", "Spins are parallel out to 4.01 Å, and opposed in all of the Ti2–Ti2 pairs at 4.25 Å and in all at 4.35 Å. The spins form alternating (110) layers, 3.0 Å apart.", "This is the lowest state found from 12 collinear starts. The list's distances and energies, per magnetic atom, are from rougher runs with fewer k-points, on the structure relaxed from parallel spins. With the two compared states relaxed and with the full k-points, this state lies 42 meV per magnetic atom below the state that parallel spins led to. Some spins of a parallel start turned over by themselves, so there is no relaxed parallel state to compare with. The list leaves out further states, from −14.2 up. The atoms that count as magnetic here are 2/3 of the Ti."]}}